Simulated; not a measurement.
{"formula": "AuSbS2", "space_group": "P-1", "property": "spin–orbit splittings at the band edges", "method": {"name": "r²SCAN with spin–orbit coupling", "program": "dft", "known_error": "In our tests on 11 semiconductors with no atom heavier than tellurium, r²SCAN's split-off energies were typically 5% under the measured ones (in Carrier and Wei, arXiv:cond-mat/0403409), while its gaps are usually too narrow, and its spin splittings have had only one test against measurement (Sakano et al., arXiv:1205.3005)."}, "notes": ["The bands, and so the gap, were made self-consistent with spin–orbit coupling, with no atom moved.", "The crystal has an inversion, which with time reversal keeps every level twofold, so no band's spins are split.", "Coordinates of k are in the reciprocal axes of the conventional cell.", "The remaining notes are on the crystal's structure and ground state.", "The gap in r²SCAN+rVV10 is typically 20 to 30% too narrow, by our tests."], "caution": "The crystal's structure or ground state is in some doubt; see the notes after the results.", "values": {"r²SCAN_gap_without_the_coupling_eV": 1.32, "r²SCAN_gap_with_the_coupling_eV": 1.24, "valence_top_at": "near k = (−0.11, 0.06, 0.08)", "conduction_bottom_at": "zone-boundary point k = (0.5, −0.5, 0)", "valence_spin_splitting_meV": 0, "valence_spin_splitting_coefficient_α_eV_Å": 0, "conduction_spin_splitting_meV": 0, "conduction_spin_splitting_coefficient_α_eV_Å": 0}, "structure": {"cell": {"a": 5.561, "b": 6.46, "c": 6.531, "alpha": 117.8, "beta": 84.66, "gamma": 100.7}, "sites": [["Au", "2i", 0.0389, 0.472, 0.2285], ["Sb", "2i", 0.3577, 0.1092, 0.3129], ["S", "2i", 0.2295, 0.8757, 0.8613], ["S", "2i", 0.4037, 0.7206, 0.2735]], "relaxed_in": "r²SCAN+rVV10", "starting_structure": "a calculated one from the Alexandria database"}, "ground_state": {"method": "r²SCAN+rVV10", "program": "dft", "energy_above_hull_meV_per_atom": 86, "magnetic_order": "none"}, "notes_on_the_results": {"notes": ["Without the coupling, neither edge is a threefold level that lies clear of the other bands, so no split-off energy is given.", "The remaining notes are on the crystal's structure and ground state.", "The crystal's relaxation moved far from the starting structure.", "Another structure of this formula, one built by analogy in space group C2/c, lies 39 meV per atom below the crystal."]}, "run_times": {"this_property": ["r²SCAN single point (8 atoms, 48 k-points): 8 s on 4 vCPUs (AMD EPYC).", "r²SCAN single point (8 atoms, 210 k-points): 7 s on 16 vCPUs (AMD EPYC).", "r²SCAN single point with band energies (8 atoms, 48 k-points, bands at 179 k-points): 7 s on 16 vCPUs (AMD EPYC).", "r²SCAN single point with band energies, 2 runs (8 atoms, 48 k-points): 14 s (bands at 53 k-points) and 14 s (bands at 45 k-points) on 4 vCPUs (AMD EPYC).", "r²SCAN+SOC single point with band energies (8 atoms, 48 k-points, with a search for the band edges over many further k-points): 14 s on 16 vCPUs (AMD EPYC).", "Together these used 9.9 vCPU-minutes."]}}